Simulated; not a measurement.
{"material": "amorphous Zr₀.₈Ta₀.₂O₂.₁ on monolayer WSe₂", "family": "amorphous insulators on monolayer channels", "design": {"channel": "WSe2", "host": "Zr", "guest": "Ta", "share": 0.2, "nitrogen": 0}, "what": "one periodic stack of amorphous Zr₀.₈Ta₀.₂O₂.₁ and monolayer WSe₂, with two interfaces", "formula": "Ta8W12Zr32H8O88Se24", "method": "A stack is periodic, with one perfect trigonal prismatic sheet of 12 formula units between the two faces of a film of the insulator. The film was melted and quenched alone by the learned potential PET-MAD, with every mass set to 25 u, and four hydrogens on each face, which extra anions balance (two H₂O in an oxide). Restraints kept it within 21 Å, the anions apart, and each hydrogen on an anion near its face. That potential, with D3's dispersion, laid the sheet on the film and set the stack's height. Then r²SCAN+rVV10 relaxed its atoms for up to about eight steps at Γ, and r²SCAN at one other k-point lined up the sheet and the film's middle by the potentials at their atoms. The insulator's edges are medians over 6 cells of the glass alone, which PET-MAD quenched and r²SCAN relaxed. They are from PBE0 with 1/ε∞ of exact exchange, in one snapshot of PET-MAD's zero-point and 300 K vibrations. The sheet is cut from the 2H crystal, as r²SCAN+rVV10 relaxes that. Its edges are the free sheet's in HSE06, each moved as spin–orbit coupling moves r²SCAN's. The code is our DFT code, but for the crystal, the spin–orbit shifts and the glass's ε∞, which are VASP's.", "check_against_measurements": {"summary": "This method failed its check, against 20 barriers for holes by photoemission on MoS₂ and WS₂ of one or more layers. A change of insulator was 1.31 eV off (root mean square), where 0.5 was allowed and predicting no change gives 1.28. The values were 1.0 eV off, and the worst, one each of TiO₂ and ZnO, 2.5 eV. Three changes of channel on silica were 0.95 eV off, against 0.57. Six conduction edges by internal photoemission were from 0.4 eV too low to 1.4 eV too high. These figures are from before hydrogen was tethered to the anions in the melt. The channel's gap, which the barrier for electrons subtracts, is unchecked, as are the density, the permittivity and the bonds.", "properties": {}}, "caveats": ["The barriers rest on the dipoles of the film's faces, which the potential and the assumed amount of hydrogen set, and the standard errors leave that out. The potential feels no long-range field, and nothing keeps a film unpolarised. So a stack's barriers are for the film's middle, between faces whose own can differ by 2 eV. An insulator that is grown on a sheet may meet it quite differently, and its screening of the sheet's gap isn't included.", "A stack has a gap if r²SCAN gives it over 0.3 eV at its one k-point. The others are averaged in, and the mean is unsound if they are the majority.", "By our own rule, a cell is partly crystallised if its cations' strongest Bragg peak is over half a perfect crystal's. Glassy ones have 0.15 to 0.4 of it, and some lie between.", "The hybrid's gaps of these glasses can miss those of real films by about 2 eV either way. Silica's is 9.9 eV against a measured 8.9 (Afanas'ev and Stesmans, 2000).", "The quick quench leaves defects in some films, such as molecules of water, or silicon with under four anions."], "this_stack": {"electron_barrier_ev": 0.595, "hole_barrier_ev": 3.193, "r2scan_gap_at_one_k_point_ev": 2.157}, "mean_of_all_stacks": {"electron_barrier_ev": 0.844, "hole_barrier_ev": 2.943, "percent_with_a_gap": 100.0}, "partly_crystallised": false, "strongest_bragg_peak_of_the_cations": 0.252, "closest_pair_across_without_hydrogen": {"atoms": "Se–O", "angstrom": 3.07}, "hydrogens_on_no_anion": 0, "oxygens_with_two_or_more_hydrogens": 0, "quench_ps": 14.1, "structure_from_learned_potential": {"lattice_angstrom": [[11.424, 0.0, 0.0], [-5.712, 9.894, 0.0], [0.0, 0.0, 26.45]], "sites_fractional": [["W", 0.1781, 0.6637, 0.061], ["Se", 0.8452, 0.331, 0.9982], ["Se", 0.8447, 0.3315, 0.1239], ["W", 0.3453, 0.9983, 0.0608], ["Se", 0.0117, 0.6631, 0.9979], ["Se", 0.0115, 0.6651, 0.1234], ["W", 0.1791, 0.1643, 0.0606], ["Se", 0.845, 0.8307, 0.9972], ["Se", 0.8467, 0.8314, 0.121], ["W", 0.3454, 0.4975, 0.0615], ["Se", 0.0128, 0.1657, 0.9977], ["Se", 0.0113, 0.163, 0.1234], ["W", 0.5118, 0.831, 0.0608], ["Se", 0.179, 0.4963, 0.999], ["Se", 0.1782, 0.4978, 0.1243], ["W", 0.5117, 0.331, 0.061], ["Se", 0.18, 0.9986, 0.9972], ["Se", 0.1779, 0.997, 0.1234], ["W", 0.6771, 0.6634, 0.06], ["Se", 0.3457, 0.3318, 0.9981], ["Se", 0.3448, 0.3304, 0.1241], ["W", 0.8452, 0.9988, 0.0598], ["Se", 0.5102, 0.6635, 0.9978], ["Se", 0.513, 0.6654, 0.1239], ["W", 0.6779, 0.1647, 0.061], ["Se", 0.3448, 0.8308, 0.9982], ["Se", 0.3448, 0.8311, 0.1236], ["W", 0.8444, 0.4974, 0.0608], ["Se", 0.5121, 0.1649, 0.9979], ["Se", 0.5114, 0.1644, 0.1242], ["W", 0.0137, 0.8315, 0.0598], ["Se", 0.678, 0.4968, 0.9976], ["Se", 0.6784, 0.499, 0.1236], ["W", 0.0117, 0.3308, 0.0613], ["Se", 0.6774, 0.9982, 0.9977], ["Se", 0.6791, 0.9976, 0.1234], ["Zr", 0.5501, 0.1719, 0.5894], ["O", 0.6759, 0.5262, 0.8297], ["O", 0.3109, 0.9045, 0.4665], ["Ta", 0.4491, 0.4746, 0.4651], ["O", 0.5598, 0.0719, 0.7542], ["Zr", 0.2184, 0.0932, 0.5978], ["O", 0.7475, 0.9081, 0.3737], ["O", 0.5011, 0.566, 0.5275], ["O", 0.9413, 0.9762, 0.7332], ["O", 0.8305, 0.7625, 0.6375], ["Zr", 0.9151, 0.5191, 0.5362], ["O", 0.1609, 0.7204, 0.3737], ["O", 0.1037, 0.7372, 0.6852], ["Zr", 0.7009, 0.8139, 0.4386], ["Zr", 0.2377, 0.3646, 0.7828], ["O", 0.4722, 0.0344, 0.6545], ["O", 0.0779, 0.8908, 0.4747], ["O", 0.1317, 0.2093, 0.6136], ["O", 0.4845, 0.2226, 0.8319], ["O", 0.8673, 0.7114, 0.7436], ["O", 0.8964, 0.5283, 0.6203], ["Zr", 0.1565, 0.607, 0.7196], ["O", 0.6141, 0.9169, 0.4701], ["Zr", 0.5001, 0.9881, 0.4368], ["O", 0.3992, 0.325, 0.7404], ["Zr", 0.0112, 0.7317, 0.4213], ["Zr", 0.648, 0.059, 0.6867], ["Zr", 0.6856, 0.6538, 0.5802], ["Zr", 0.2932, 0.9181, 0.6862], ["O", 0.3462, 0.0695, 0.544], ["O", 0.0569, 0.6211, 0.469], ["Zr", 0.6319, 0.2905, 0.4752], ["O", 0.8375, 0.3983, 0.4718], ["O", 0.6457, 0.882, 0.6952], ["Zr", 0.8296, 0.5526, 0.7828], ["O", 0.9683, 0.1869, 0.3777], ["Ta", 0.1249, 0.0863, 0.7348], ["Ta", 0.0971, 0.5151, 0.3196], ["O", 0.8204, 0.7188, 0.4316], ["O", 0.5919, 0.1762, 0.269], ["O", 0.2806, 0.5184, 0.7267], ["O", 0.4029, 0.443, 0.8262], ["O", 0.4175, 0.2274, 0.6254], ["Zr", 0.2283, 0.6271, 0.4359], ["O", 0.5889, 0.0978, 0.515], ["Zr", 0.0586, 0.5284, 0.8395], ["O", 0.5942, 0.6321, 0.7164], ["O", 0.8702, 0.5665, 0.3795], ["O", 0.558, 0.7183, 0.6108], ["Zr", 0.2665, 0.0881, 0.4672], ["Zr", 0.63, 0.2174, 0.3416], ["O", 0.1083, 0.3905, 0.8217], ["Zr", 0.0511, 0.2441, 0.5432], ["Ta", 0.7033, 0.5596, 0.3819], ["Zr", 0.727, 0.8461, 0.2993], ["Zr", 0.6632, 0.9696, 0.5462], ["O", 0.036, 0.9172, 0.5846], ["O", 0.691, 0.1844, 0.4188], ["O", 0.0303, 0.849, 0.2434], ["O", 0.1734, 0.1617, 0.799], ["O", 0.6511, 0.4129, 0.7426], ["O", 0.9764, 0.6681, 0.8391], ["O", 0.3058, 0.4975, 0.4439], ["O", 0.2115, 0.4307, 0.5678], ["O", 0.3572, 0.7886, 0.7099], ["Ta", 0.8687, 0.3506, 0.6401], ["Zr", 0.5282, 0.3848, 0.676], ["O", 0.2305, 0.8952, 0.6117], ["Zr", 0.9444, 0.9204, 0.5195], ["O", 0.8749, 0.061, 0.5496], ["Zr", 0.0977, 0.7984, 0.3008], ["O", 0.0714, 0.464, 0.3898], ["O", 0.4975, 0.0078, 0.3576], ["Ta", 0.425, 0.0536, 0.7985], ["Zr", 0.9941, 0.019, 0.384], ["Zr", 0.9047, 0.299, 0.421], ["O", 0.9374, 0.016, 0.3063], ["O", 0.4573, 0.1493, 0.4363], ["O", 0.6379, 0.5011, 0.6207], ["O", 0.368, 0.2955, 0.4837], ["O", 0.6688, 0.3469, 0.5477], ["O", 0.1822, 0.1173, 0.4069], ["O", 0.8467, 0.4096, 0.8438], ["O", 0.1857, 0.0343, 0.6744], ["O", 0.9827, 0.5172, 0.7588], ["O", 0.4077, 0.7814, 0.4031], ["O", 0.8367, 0.2076, 0.687], ["Zr", 0.4641, 0.6813, 0.6847], ["Zr", 0.2058, 0.3925, 0.6506], ["O", 0.9002, 0.9787, 0.4515], ["O", 0.4014, 0.4627, 0.6531], ["O", 0.2136, 0.6778, 0.7952], ["O", 0.2909, 0.6743, 0.5078], ["O", 0.3886, 0.9217, 0.8414], ["O", 0.1564, 0.6098, 0.9026], ["O", 0.0506, 0.4411, 0.6688], ["Ta", 0.3949, 0.8185, 0.3308], ["O", 0.7481, 0.0469, 0.2674], ["O", 0.0116, 0.2922, 0.4765], ["O", 0.0679, 0.3648, 0.2811], ["O", 0.7128, 0.6713, 0.3276], ["O", 0.6795, 0.0885, 0.6054], ["O", 0.2948, 0.8689, 0.2879], ["Zr", 0.2806, 0.8449, 0.5412], ["O", 0.534, 0.8168, 0.2973], ["O", 0.8573, 0.663, 0.5439], ["O", 0.9227, 0.3379, 0.5737], ["O", 0.0952, 0.6807, 0.5634], ["Zr", 0.0116, 0.7432, 0.6196], ["O", 0.8306, 0.2881, 0.336], ["O", 0.2812, 0.6196, 0.3157], ["O", 0.2953, 0.6162, 0.636], ["O", 0.6751, 0.2915, 0.6508], ["Ta", 0.5211, 0.3882, 0.8003], ["O", 0.4494, 0.8493, 0.5662], ["O", 0.6137, 0.4505, 0.4485], ["O", 0.7306, 0.8141, 0.5234], ["O", 0.0221, 0.6, 0.2837], ["O", 0.5656, 0.6186, 0.414], ["O", 0.7682, 0.8049, 0.2301], ["O", 0.2688, 0.9987, 0.7568], ["O", 0.0334, 0.864, 0.3603], ["O", 0.1424, 0.2502, 0.7128], ["O", 0.1303, 0.118, 0.5223], ["Zr", 0.7807, 0.7943, 0.706], ["Zr", 0.3728, 0.6256, 0.5673], ["Zr", 0.9192, 0.1835, 0.3048], ["O", 0.612, 0.3772, 0.3536], ["H", 0.673, 0.0613, 0.2597], ["H", 0.7724, 0.859, 0.2015], ["H", 0.5458, 0.1707, 0.238], ["H", 0.9438, 0.8393, 0.2331], ["H", 0.8084, 0.3164, 0.8342], ["H", 0.04, 0.76, 0.8303], ["H", 0.2919, 0.7567, 0.8099], ["H", 0.2107, 0.7032, 0.9118]]}, "structure_after_r2scan": {"lattice_angstrom": [[11.424, 0.0, 0.0], [-5.712, 9.894, 0.0], [0.0, 0.0, 26.45]], "sites_fractional": [["W", 0.2142, 0.6411, 0.0605], ["Se", 0.8821, 0.3094, 0.9975], ["Se", 0.8816, 0.3089, 0.1238], ["W", 0.3815, 0.9757, 0.0604], ["Se", 0.0473, 0.6417, 0.9977], ["Se", 0.0484, 0.6424, 0.1239], ["W", 0.215, 0.1417, 0.0605], ["Se", 0.8821, 0.8086, 0.997], ["Se", 0.8826, 0.808, 0.1225], ["W", 0.3814, 0.4754, 0.0606], ["Se", 0.0487, 0.1426, 0.9973], ["Se", 0.048, 0.1414, 0.1237], ["W", 0.5481, 0.8081, 0.0602], ["Se", 0.2149, 0.4749, 0.9974], ["Se", 0.215, 0.4754, 0.124], ["W", 0.5487, 0.3091, 0.0604], ["Se", 0.2154, 0.9757, 0.997], ["Se", 0.2154, 0.9754, 0.1237], ["W", 0.7144, 0.6414, 0.0601], ["Se", 0.3817, 0.3088, 0.9973], ["Se", 0.3816, 0.3086, 0.1236], ["W", 0.8818, 0.9755, 0.0601], ["Se", 0.5476, 0.6414, 0.997], ["Se", 0.5484, 0.642, 0.1235], ["W", 0.7151, 0.1424, 0.0604], ["Se", 0.381, 0.8083, 0.9975], ["Se", 0.3815, 0.8085, 0.1235], ["W", 0.8812, 0.4757, 0.0608], ["Se", 0.5485, 0.1424, 0.9972], ["Se", 0.5482, 0.1422, 0.1236], ["W", 0.0495, 0.8091, 0.0603], ["Se", 0.7151, 0.4751, 0.997], ["Se", 0.7146, 0.4759, 0.1238], ["W", 0.0487, 0.3089, 0.0607], ["Se", 0.7149, 0.9755, 0.9972], ["Se", 0.7145, 0.9751, 0.1231], ["Zr", 0.5347, 0.187, 0.5909], ["O", 0.6577, 0.5124, 0.8366], ["O", 0.3046, 0.9146, 0.4676], ["Ta", 0.4407, 0.4817, 0.4636], ["O", 0.5327, 0.0691, 0.7525], ["Zr", 0.2058, 0.1004, 0.5982], ["O", 0.7455, 0.9104, 0.3736], ["O", 0.4949, 0.5769, 0.5248], ["O", 0.9309, 0.9805, 0.7301], ["O", 0.8155, 0.7506, 0.6419], ["Zr", 0.9114, 0.522, 0.5363], ["O", 0.1529, 0.7303, 0.3751], ["O", 0.0868, 0.7415, 0.6848], ["Zr", 0.6934, 0.82, 0.4397], ["Zr", 0.2221, 0.3671, 0.7809], ["O", 0.461, 0.034, 0.6511], ["O", 0.0706, 0.8951, 0.4772], ["O", 0.1161, 0.2144, 0.6126], ["O", 0.4602, 0.2194, 0.8324], ["O", 0.8422, 0.7189, 0.7552], ["O", 0.8822, 0.5252, 0.6191], ["Zr", 0.1336, 0.6062, 0.7187], ["O", 0.6154, 0.9339, 0.4693], ["Zr", 0.4938, 0.9984, 0.4366], ["O", 0.3856, 0.3166, 0.7396], ["Zr", 0.0023, 0.7386, 0.4222], ["Zr", 0.6294, 0.0575, 0.6885], ["Zr", 0.6782, 0.6614, 0.5805], ["Zr", 0.2796, 0.9217, 0.6852], ["O", 0.3381, 0.0784, 0.5454], ["O", 0.0506, 0.6273, 0.4692], ["Zr", 0.6261, 0.2992, 0.4747], ["O", 0.831, 0.4048, 0.4709], ["O", 0.63, 0.881, 0.697], ["Zr", 0.8173, 0.5578, 0.7906], ["O", 0.9605, 0.1938, 0.3759], ["Ta", 0.1141, 0.0897, 0.7344], ["Ta", 0.0892, 0.522, 0.3198], ["O", 0.8111, 0.7227, 0.4325], ["O", 0.5852, 0.1805, 0.2676], ["O", 0.2616, 0.5218, 0.7255], ["O", 0.3921, 0.4528, 0.8215], ["O", 0.4021, 0.2341, 0.627], ["Zr", 0.2218, 0.6365, 0.4357], ["O", 0.5806, 0.108, 0.5144], ["Zr", 0.0548, 0.5349, 0.8412], ["O", 0.578, 0.6248, 0.7133], ["O", 0.8635, 0.5734, 0.3799], ["O", 0.5441, 0.7172, 0.612], ["Zr", 0.2582, 0.0951, 0.4678], ["Zr", 0.6266, 0.2262, 0.3393], ["O", 0.09, 0.3902, 0.8181], ["Zr", 0.0428, 0.2533, 0.5414], ["Ta", 0.6962, 0.5664, 0.3809], ["Zr", 0.7214, 0.8532, 0.2981], ["Zr", 0.6577, 0.9909, 0.545], ["O", 0.0179, 0.9238, 0.5879], ["O", 0.6835, 0.1933, 0.4174], ["O", 0.0195, 0.8569, 0.2457], ["O", 0.1578, 0.1665, 0.7988], ["O", 0.6417, 0.4282, 0.7454], ["O", 0.9697, 0.6716, 0.8449], ["O", 0.2979, 0.5068, 0.4427], ["O", 0.2055, 0.4363, 0.5658], ["O", 0.3383, 0.7889, 0.7078], ["Ta", 0.8433, 0.3421, 0.6376], ["Zr", 0.5205, 0.4005, 0.6776], ["O", 0.2162, 0.8992, 0.6109], ["Zr", 0.937, 0.9275, 0.5202], ["O", 0.8652, 0.0712, 0.5489], ["Zr", 0.0913, 0.8071, 0.3012], ["O", 0.0649, 0.4733, 0.3901], ["O", 0.4937, 0.0175, 0.3575], ["Ta", 0.4014, 0.0514, 0.7989], ["Zr", 0.9841, 0.0253, 0.3834], ["Zr", 0.8973, 0.3073, 0.4193], ["O", 0.9313, 0.0237, 0.3055], ["O", 0.4498, 0.1578, 0.4369], ["O", 0.6037, 0.4948, 0.6134], ["O", 0.3574, 0.3034, 0.4837], ["O", 0.6618, 0.3538, 0.5471], ["O", 0.1729, 0.1198, 0.4074], ["O", 0.843, 0.4155, 0.8478], ["O", 0.1772, 0.0409, 0.674], ["O", 0.9659, 0.5249, 0.7602], ["O", 0.4024, 0.7936, 0.4038], ["O", 0.812, 0.2145, 0.6918], ["Zr", 0.4456, 0.679, 0.6843], ["Zr", 0.1882, 0.3966, 0.6494], ["O", 0.8931, 0.9832, 0.4517], ["O", 0.3828, 0.4662, 0.6548], ["O", 0.1996, 0.6809, 0.7932], ["O", 0.2878, 0.686, 0.5078], ["O", 0.3692, 0.9195, 0.8408], ["O", 0.1741, 0.6135, 0.8992], ["O", 0.0291, 0.4374, 0.6675], ["Ta", 0.39, 0.8273, 0.331], ["O", 0.7372, 0.0554, 0.2711], ["O", 0.0045, 0.297, 0.4739], ["O", 0.0663, 0.3752, 0.2812], ["O", 0.7077, 0.6772, 0.3264], ["O", 0.688, 0.1268, 0.606], ["O", 0.2892, 0.8774, 0.2889], ["Zr", 0.2753, 0.8526, 0.5416], ["O", 0.528, 0.823, 0.2979], ["O", 0.8528, 0.6704, 0.5464], ["O", 0.92, 0.3484, 0.5709], ["O", 0.0893, 0.6855, 0.5633], ["Zr", 0.9985, 0.7457, 0.6177], ["O", 0.8294, 0.3008, 0.3351], ["O", 0.2742, 0.6275, 0.3191], ["O", 0.2815, 0.6202, 0.634], ["O", 0.6574, 0.3073, 0.6523], ["Ta", 0.506, 0.3876, 0.8011], ["O", 0.4498, 0.8626, 0.566], ["O", 0.6036, 0.4561, 0.4472], ["O", 0.7236, 0.8219, 0.5243], ["O", 0.0171, 0.6099, 0.2842], ["O", 0.5584, 0.6268, 0.4128], ["O", 0.7653, 0.8252, 0.2282], ["O", 0.2454, 0.9946, 0.7569], ["O", 0.0228, 0.869, 0.3611], ["O", 0.1313, 0.2538, 0.7114], ["O", 0.1216, 0.1227, 0.5227], ["Zr", 0.766, 0.7939, 0.7089], ["Zr", 0.3656, 0.6307, 0.5665], ["Zr", 0.9163, 0.1924, 0.3024], ["O", 0.6069, 0.3845, 0.3521], ["H", 0.6643, 0.0711, 0.2606], ["H", 0.7716, 0.8744, 0.1978], ["H", 0.5457, 0.1833, 0.2358], ["H", 0.9363, 0.8509, 0.2328], ["H", 0.8048, 0.3215, 0.839], ["H", 0.0305, 0.7673, 0.8424], ["H", 0.28, 0.7589, 0.8073], ["H", 0.2474, 0.7012, 0.9086]]}, "definitions": "The barrier for holes is the channel's valence edge less the insulator's, and that for electrons is the insulator's conduction edge less the channel's. By our own rule, the glass's valence edge passes over one filled level for every 20 anions, which in oxides usually puts it 0.2 to 0.7 eV under the highest, and with nitrogen can put it further. Its conduction edge passes over up to as many empty levels that are spread over fewer than ten atoms.", "run_times": ["r²SCAN and HSE06 on the channel in our DFT code, 2 runs (3 to 12 atoms): 24 to 45 s each on 16 vCPUs (AMD EPYC, Intel Xeon).", "melt, quench and vibrations of the glass with PET-MAD, 6 runs (93 atoms): 1,764 to 1,951 s each on 4 vCPUs (AMD EPYC).", "r²SCAN relaxation of the glass in our DFT code, 6 runs (93 atoms): 109 to 373 s each on 16 vCPUs (AMD EPYC, Intel Xeon).", "levels of the glass in our DFT code, once with HSE06 and twice with dielectric-dependent PBE0, 6 runs (93 atoms): 173 to 375 s each on 16 vCPUs (AMD EPYC).", "melt and quench of the film with PET-MAD, 16 runs (136 atoms): 1,748 to 2,314 s each on 4 vCPUs (AMD EPYC).", "relaxation of the sheet on the film with PET-MAD and D3, 16 runs (172 atoms): 433 to 1,012 s each on 4 vCPUs (AMD EPYC).", "r²SCAN+rVV10 relaxation of the stack in our DFT code, 16 runs (172 atoms): 80 to 228 s each on 16 vCPUs (AMD EPYC, Intel Xeon)."]}